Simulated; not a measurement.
{"formula": "Ba2HfTe4", "space_group": "P2_1/m", "property": "refractive index and optical absorption", "method": {"name": "r²SCAN+rVV10 by independent particles, moved to HSE06's gap, without excitons, local fields, phonons or spin–orbit coupling", "program": "dft", "known_error": "In our tests on 54 crystals with direct gaps over 1.2 eV, it missed the refractive index measured below the gap by 3% on average, while Abbe numbers were about a quarter too high, and absorption near the edge was often only half the measured."}, "notes": ["If p, d or f levels of Te form a band edge, spin–orbit coupling mixes them, which can brighten a weak or forbidden transition, though not one that parity forbids, and can shrink the spread between polarisations.", "The onsets share the error of HSE06's gap. In our tests on 150 semiconductors to which it gave 1 to 4 eV, HSE06 missed the measured gap by 0.3 eV on average, and was up to about 1 eV too narrow in ionic ones.", "Coordinates of k are in the reciprocal axes of the conventional cell.", "The remaining notes are on the crystal's structure and ground state.", "The gap in r²SCAN+rVV10 is typically 20 to 30% too narrow, by our tests."], "caution": "Some of these results are doubtful; see the notes after them.", "structure": {"cell": {"a": 7.8, "b": 7.725, "c": 9.701, "beta": 108.33}, "sites": [["Ba", "2e", 0.2171, 0.25, 0.0492], ["Ba", "2e", 0.2627, 0.25, 0.5691], ["Hf", "2e", 0.7748, 0.25, 0.1992], ["Te", "2e", 0.5747, 0.25, 0.3812], ["Te", "2e", 0.5956, 0.25, 0.9119], ["Te", "4f", 0.0154, 0.5125, 0.2651]], "relaxed_in": "r²SCAN+rVV10", "starting_structure": "a calculated one from the Alexandria database"}, "values": {"refractive_index_at_long_wavelengths": 2.56, "electronic_permittivity": 6.55, "refractive_index_at_589_nm": 2.9, "refractive_index_at_589_nm_by_polarisation": {"at 3° from c": 2.84, "nearly perpendicular to the bc plane": 2.89, "along b": 2.97}, "birefringence_at_long_wavelengths": 0.022, "birefringence_at_589_nm": 0.133, "abbe_number": null, "onset_of_direct_absorption_at_1_per_μm_eV": 2.47, "onset_above_band_gap_eV": 0.39, "onset_of_direct_absorption_at_10_per_μm_eV": 2.81, "direct_absorption_at_589_nm_per_μm": 0.011, "efficiency_of_an_ideal_solar_cell_0.5_μm_thick_by_direct_absorption_percent": 13.9}, "ground_state": {"method": "r²SCAN+rVV10", "program": "dft", "energy_above_hull_meV_per_atom": 81, "magnetic_order": "none"}, "notes_on_the_results": {"notes": ["Every transition is moved up by 0.36 eV, which makes the least direct gap 2.09 eV, as in HSE06. That is also its band gap.", "The transition across r²SCAN+rVV10's least direct gap, at the zone-boundary point k = (0.5, 0, 0), is forbidden or nearly so: its Kane energy 2|p|²/m is under 0.01 eV. The first transition at that point whose mean Kane energy is 1 eV or more lies 0.74 eV higher.", "Direct absorption that is under 1 per μm, but can still matter in a thick piece, begins at the least direct gap of 2.09 eV.", "Some polarisation reaches 1 per μm at 2.18 eV, and at 2.68 eV all of them do, a spread of 0.50 eV. The first polarisation lies along b and the last at 41° from a, 90° apart.", "Up to 9 eV, the mean ε₂, smoothed by 0.1 eV, has peaks of 9.1 at 3.4 eV and 7.9 at 6.4 eV.", "Light of 589 nm lies above the direct gap, so the index there is the real part of a complex one, which we haven't tested and which can change fast with the wavelength. The mean index rises by 0.4284 from 656 to 486 nm, for an Abbe number of 4.5, which doesn't count, since the crystal absorbs at or near those wavelengths.", "Sunlight (AM1.5G) offers 12.7 mA/cm² above the band gap of 2.09 eV, of which a film 500 nm thick on a mirror, with no reflection at its front, absorbs 8.5. With only the radiative loss of a perfect absorber with that gap, a film's efficiency would be 13.9%.", "Spin–orbit coupling, which is left out, narrows the least direct gap by 0.08 eV, and may move the onsets by as much."]}, "run_times": {"this_property": ["HSE06 single point with band energies (14 atoms, 3×3×3 k-mesh, bands at 7 k-points): 44 s on 32 vCPUs (Intel Xeon).", "r²SCAN+rVV10 single point with independent-particle optics (14 atoms, 30 k-points, 233 bands, k·p interpolation between the k-points): 5.5 min on 4 vCPUs (Intel Xeon).", "r²SCAN+rVV10 single point with independent-particle optics (14 atoms, 30 k-points, 1 k-point for the optics, 61 empty bands): 1.9 min on 4 vCPUs (Intel Xeon).", "Together these used 53 vCPU-minutes."]}}